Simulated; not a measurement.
{"formula": "Cu2AsPO7", "space_group": "Cm", "property": "infrared spectrum", "method": {"name": "r²SCAN, from the harmonic vibrations at Γ and the Born charges, with those charges from Berry phases, and with the electronic permittivity in HSE06", "program": "dft", "known_error": "In our tests of r²SCAN on 200 measured infrared and Raman lines of 41 crystals, half of the frequencies were within 1.6% and nine in ten within 7%, soft ones worst, but no intensity was compared with a measurement; none of those tests was on a magnet."}, "notes": ["In our tests HSE06's electronic permittivity was 5% below the measured one in MnO, and 7 to 25% below PBEsol+U's in four oxides.", "By symmetry, the optical modes are 17A′ + 13A″, seen in both Raman and infrared spectra.", "Only a few kinds of bond are examined in naming a mode's motion, so it may also stretch others.", "The lines are at their harmonic, transverse frequencies. Stability away from Γ wasn't calculated. Intensities are areas, averaged over directions and for a mole of the formula as it's written. A relative one has the largest as 100. Brackets give the direction of the field that is absorbed. Only the main shares of the kinetic energy are given.", "The remaining notes are on the crystal's structure and ground state.", "r²SCAN can choose the wrong magnetic order, or give one to a crystal that really has none."], "caution": "The crystal's structure or ground state is in some doubt; see the notes after the results.", "values": {"infrared_active_lines": 30, "strongest_line_cm-1": 1137, "its_intensity_km_per_mol": 1260, "total_intensity_km_per_mol": 7989, "highest_polar_longitudinal_frequency_cm-1": 1212, "lines": [{"frequency_cm-1": 44, "symmetry": "A″ (∥ b)", "relative_intensity": 0, "raman_active": true, "kinetic_energy": "O 72%, Cu 25%", "motion": "bends AsPO₇ groups"}, {"frequency_cm-1": 93, "symmetry": "A′ (⊥ b)", "relative_intensity": 8, "raman_active": true, "kinetic_energy": "Cu 43%, O 43%"}, {"frequency_cm-1": 96, "symmetry": "A″ (∥ b)", "relative_intensity": 0, "raman_active": true, "kinetic_energy": "Cu 79%, O 21%"}, {"frequency_cm-1": 131, "symmetry": "A′ (⊥ b)", "relative_intensity": 3, "raman_active": true, "kinetic_energy": "O 64%, Cu 24%", "motion": "bends AsPO₇ groups"}, {"frequency_cm-1": 149, "symmetry": "A″ (∥ b)", "relative_intensity": 0, "raman_active": true, "kinetic_energy": "Cu 65%, O 21%"}, {"frequency_cm-1": 176, "symmetry": "A″ (∥ b)", "relative_intensity": 5, "raman_active": true, "kinetic_energy": "O 82%"}, {"frequency_cm-1": 191, "symmetry": "A′ (⊥ b)", "relative_intensity": 0, "raman_active": true, "kinetic_energy": "Cu 51%, O 23%, As 18%"}, {"frequency_cm-1": 203, "symmetry": "A″ (∥ b)", "relative_intensity": 5, "raman_active": true, "kinetic_energy": "O 74%, Cu 16%"}, {"frequency_cm-1": 263, "symmetry": "A′ (⊥ b)", "relative_intensity": 20, "raman_active": true, "kinetic_energy": "O 63%, Cu 20%", "motion": "bends AsPO₇ groups"}, {"frequency_cm-1": 287, "symmetry": "A′ (⊥ b)", "relative_intensity": 5, "raman_active": true, "kinetic_energy": "O 70%, Cu 19%", "motion": "bends AsPO₇ groups"}, {"frequency_cm-1": 288, "symmetry": "A″ (∥ b)", "relative_intensity": 0, "raman_active": true, "kinetic_energy": "O 60%, As 24%, Cu 16%", "motion": "bends AsPO₇ groups"}, {"frequency_cm-1": 310, "symmetry": "A′ (⊥ b)", "relative_intensity": 10, "raman_active": true, "kinetic_energy": "O 67%, Cu 17%"}, {"frequency_cm-1": 337, "symmetry": "A′ (⊥ b)", "relative_intensity": 10, "raman_active": true, "kinetic_energy": "O 65%, As 27%", "motion": "bends AsPO₇ groups"}, {"frequency_cm-1": 360, "symmetry": "A′ (⊥ b)", "relative_intensity": 5, "raman_active": true, "kinetic_energy": "O 60%, Cu 22%"}, {"frequency_cm-1": 376, "symmetry": "A″ (∥ b)", "relative_intensity": 0, "raman_active": true, "kinetic_energy": "O 79%", "motion": "bends AsPO₇ groups"}, {"frequency_cm-1": 386, "symmetry": "A″ (∥ b)", "relative_intensity": 14, "raman_active": true, "kinetic_energy": "O 64%, Cu 28%", "motion": "stretches Cu–O"}, {"frequency_cm-1": 399, "symmetry": "A′ (⊥ b)", "relative_intensity": 2, "raman_active": true, "kinetic_energy": "O 84%", "motion": "bends AsPO₇ groups"}, {"frequency_cm-1": 444, "symmetry": "A″ (∥ b)", "relative_intensity": 7, "raman_active": true, "kinetic_energy": "O 81%", "motion": "bends AsPO₇ groups"}, {"frequency_cm-1": 458, "symmetry": "A′ (⊥ b)", "relative_intensity": 44, "raman_active": true, "kinetic_energy": "O 77%", "motion": "bends AsPO₇ groups"}, {"frequency_cm-1": 499, "symmetry": "A″ (∥ b)", "relative_intensity": 18, "raman_active": true, "kinetic_energy": "O 92%", "motion": "bends AsPO₇ groups"}, {"frequency_cm-1": 513, "symmetry": "A′ (⊥ b)", "relative_intensity": 3, "raman_active": true, "kinetic_energy": "O 61%, P 34%", "motion": "bends AsPO₇ groups"}, {"frequency_cm-1": 577, "symmetry": "A″ (∥ b)", "relative_intensity": 17, "raman_active": true, "kinetic_energy": "O 79%, P 20%", "motion": "bends AsPO₇ groups"}, {"frequency_cm-1": 622, "symmetry": "A′ (⊥ b)", "relative_intensity": 7, "raman_active": true, "kinetic_energy": "P 49%, O 42%"}, {"frequency_cm-1": 814, "symmetry": "A′ (⊥ b)", "relative_intensity": 70, "raman_active": true, "kinetic_energy": "O 87%", "motion": "stretches As–O"}, {"frequency_cm-1": 840, "symmetry": "A′ (⊥ b)", "relative_intensity": 38, "raman_active": true, "kinetic_energy": "O 89%", "motion": "stretches As–O"}, {"frequency_cm-1": 858, "symmetry": "A″ (∥ b)", "relative_intensity": 54, "raman_active": true, "kinetic_energy": "O 81%, As 19%", "motion": "stretches As–O antisymmetrically"}, {"frequency_cm-1": 943, "symmetry": "A′ (⊥ b)", "relative_intensity": 59, "raman_active": true, "kinetic_energy": "O 72%, P 27%", "motion": "stretches P–O"}, {"frequency_cm-1": 1015, "symmetry": "A′ (⊥ b)", "relative_intensity": 71, "raman_active": true, "kinetic_energy": "O 89%", "motion": "stretches P–O"}, {"frequency_cm-1": 1069, "symmetry": "A′ (⊥ b)", "relative_intensity": 59, "raman_active": true, "kinetic_energy": "O 80%, P 20%", "motion": "stretches P–O"}, {"frequency_cm-1": 1137, "symmetry": "A″ (∥ b)", "relative_intensity": 100, "raman_active": true, "kinetic_energy": "O 60%, P 40%", "motion": "stretches P–O antisymmetrically"}]}, "structure": {"cell": {"a": 7.025, "b": 8.171, "c": 4.745, "beta": 110.49}, "sites": [["Cu", "4b", 0, 0.1883, 0], ["As", "2a", 0.2862, 0, 0.6174], ["P", "2a", 0.6919, 0, 0.4362], ["O", "2a", 0.1159, 0, 0.2643], ["O", "2a", 0.5248, 0, 0.5888], ["O", "2a", 0.8909, 0, 0.7189], ["O", "4b", 0.1814, 0.3455, 0.2572], ["O", "4b", 0.2756, 0.169, 0.8086]], "relaxed_in": "r²SCAN", "starting_structure": "a calculated one from the Open Quantum Materials Database"}, "ground_state": {"method": "r²SCAN", "program": "dft", "energy_above_hull_meV_per_atom": 8, "magnetic_order": "antiferromagnetic"}, "notes_on_the_results": {"notes": ["The Born charges, as means over directions and each element's atoms, are 2.21 for Cu, 3.98 for As, 4.23 for P and −1.80 for O. A line's dipole needn't follow from the mean Born charges, since their principal values run from 1.65 to 2.72 for Cu and from −3.99 to −1.00 for O.", "The remaining notes are on the crystal's structure and ground state.", "The crystal's relaxation moved far from the starting structure.", "Without a U, the gap in r²SCAN of a compound with moments on an open d shell can be several times too narrow."]}, "run_times": {"this_property": ["r²SCAN finite-difference Γ-point phonons with their ground state (22 atoms, 108 k-points, spin-polarised): 19 min on 16 vCPUs (Intel Xeon).", "r²SCAN single point with Berry-phase polarisation, 39 runs (22 atoms, 240 k-points, spin-polarised): 37 s to 3.8 min each on 16 vCPUs, summing to 56 min.", "HSE06 single point (22 atoms, 36 k-points, spin-polarised): 47 s on 16 vCPUs (AMD EPYC).", "HSE06 DFPT permittivity and Born charges with their ground state (22 atoms, 36 k-points, further k-points of its own for the field's response, spin-polarised): 8.5 min on 32 vCPUs (Intel Xeon).", "Together these used 25 vCPU-hours."]}}